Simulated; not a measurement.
{"formula": "NpCo2Ge2", "space_group": "I4/mmm", "property": "a calculation that gave no result", "of": {"calculation": "small strains"}, "method": {"name": "small strains, for the crystal as relaxed in r²SCAN", "program": "The DFT code for the ground state"}, "notes": ["The remaining notes are on the crystal's structure and ground state.", "A partly filled 5f shell has several states in r²SCAN, and a calculation can end in one that is up to 0.1 eV per atom above the lowest, with another gap and another ranking of the magnetic orders. In our tests, r²SCAN's volumes for metals with moments on uranium, plutonium or americium ran from 6% too small to 15% too large.", "The ground state's moments on neptunium are the spins alone, without the orbital moments that spin–orbit coupling brings. The real moments on neptunium, and their order, may be quite different, and in many such metals they vanish.", "DFT can miss strong correlation in the 5f bands of neptunium, so the real states at the Fermi level may be quite different.", "r²SCAN can give a metal moments that are too large, or that the real one lacks, and can choose the wrong order."], "caution": "The crystal's structure or ground state is in some doubt; see the notes after the results.", "structure": {"cell": {"a": 4.082, "c": 9.753}, "sites": [["Np", "2a", 0, 0, 0], ["Co", "4d", 0, 0.5, 0.25], ["Ge", "4e", 0, 0, 0.3682]], "relaxed_in": "r²SCAN", "starting_structure": "a calculated one from the Materials Project"}, "ground_state": {"method": "r²SCAN", "program": "dft", "energy_above_hull_meV_per_atom": 0, "magnetic_order": "antiferromagnetic"}, "notes_on_the_results": {"notes": ["A strained cell's electrons did not reach self-consistency.", "The remaining notes are on the crystal's structure and ground state.", "In its magnetic order, a distortion strains the crystal by up to 1.6% and shifts atoms by up to 0.02 Å, which is averaged out in the structure that is given."]}, "run_times": {"this_calculation": ["r²SCAN relaxation in a fixed cell for the elastic constants (10 atoms, 10×10×10 k-mesh, spin-polarised, 3 steps): 1.8 min on one H100 GPU.", "r²SCAN relaxation in a fixed cell for the elastic constants, with its SCF unconverged, 4 runs (10 atoms, 10×10×10 k-mesh, spin-polarised): 7.2 to 14 min each on 16 vCPUs (AMD EPYC), summing to 43 min.", "Together these used 11 vCPU-hours and 1.8 min of an H100."]}}